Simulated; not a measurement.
{"film": "amorphous Ga–Zn oxide (Ga:Zn = 1:1)", "defect": "an oxygen vacancy", "method": "Plane-wave PAW DFT in VASP 6.6.1, with the potentials In_d, Ga_d_GW, Zn, O and H, at 450 eV, in a periodic amorphous cell of about 72 metal atoms, made self-consistent at the one k-point (¼, ¼, ¼). Each run begins with a rough one in PBEsol, which in a charged cell gives a BRMIX warning, as it starts from neutral atoms. Every run is a single point at a structure that r²SCAN relaxed in our DFT code, in a cell that a learned potential had quenched. A defect's structure is a minimum from a search about one site. It needn't be the lowest there, nor its charge the stable one. The cell has one defect for about 100 O, and a uniform background cancels any charge. Its O are matched to the perfect film's by the least movement, which also names any vacant site, and a distance from the defect is from the nearest of that site and its H. r²SCAN and LAK are meta-GGAs, and HSE06 is a screened hybrid. A quadrupole coupling, as NMR sees it, is C_Q = eQV_zz/h, where V_zz is the largest principal value in size of the electric field gradient at the nucleus, with the atoms at rest and no spin. η is that tensor's asymmetry, from 0 to 1, and near 1 the sign of C_Q means little. Q is 2.85783 for ²H, −25.58 for ¹⁷O, 772 for ¹¹⁵In, 107 for ⁷¹Ga and 122 for ⁶⁷Zn, in mb (Pyykkö, Mol. Phys. 116, 1328, 2018), the last good to 8%. The cores are frozen, so their polarisation is left out. The atoms described are any H, any hydroxyl's O, the nearest metal to any H on metal and, where electrons are trapped, the nearby metal or pair of metals whose spheres gain most s electrons in r²SCAN. Beside an H, those must also match the metals that hold the electrons in our DFT code. If that leaves no O or no metal, the most changed one is added, which is that within 4 Å whose 1s level the defect moves most, up or down. In, Ga and Zn count as bonded to O within 2.65, 2.35 and 2.5 Å, and to H within 2.45, 2.2 and 2.25, and H to O within 1.3.", "film's_making": "The film is modelled by 8 cubic, periodic and stoichiometric cells of 162 atoms, with no surface and no hydrogen of their own. A learned potential cooled each from a melt, at 10 K/ps from 1,900 to 700 K, at no pressure. r²SCAN relaxed the cells to zero pressure, though a cube keeps a shear stress of about 1 GPa, and aged them: it put a vacancy (neutral, and +2) or a proton at each O, or a hydride beside each metal atom, relaxed, undid that and relaxed again, and kept any form that was over 0.04 eV lower with no O–O or metal–metal bond. A wider search can still find lower ones. A sputtered or ALD film isn't made so, and its structure may differ.", "known_errors": "Against PySCF's r²SCAN with all electrons in 11 small molecules, the gradients at In, Ga and Zn were on average 10 to 12% too small with the usual potentials, and 2 to 4% with semicore ones, which free the next s and p shells. With either they were about 4% too small at O, and 3% too large at H. In four cells of amorphous InGaZnO₄, semicore potentials raised In's by 10%, Ga's by 9% and Zn's by 4%. No value here is corrected for that. In five defects' cells with the usual potentials, a cutoff of 600 eV or four k-points moved an element's in r²SCAN by under 1% on average. No larger cell was tried, and no second code has repeated a film.", "lab_check": "Against seven measured couplings of Zn, Ga and O in crystalline oxides and hydroxides, r²SCAN's median miss was 20%, which misses our bar of 15%, LAK's 20% and HSE06's 18%. r²SCAN's were 20 to 26% too small at three Ga, 43% at the one Zn, and up to 17% too large at three O. With semicore potentials, which we tried afterwards, its median miss was 18%. We found none at In or H, or in a film.", "series": "Quadrupole couplings: oxygen vacancies in amorphous Ga–Zn oxide (Ga:Zn = 1:1)", "cell": {"name": "cell 6, site 135", "atoms_with_no_defect": "Ga36 Zn36 O90", "side_Å": 12.66, "film's_density_g/cm³": 5.17}, "charge": "0", "metals_about_the_vacant_site_in_the_perfect_film": "GaZn3", "atoms_within_4_Å_of_the_defect_or_described_below,_by_their_numbers_in_this_cell,_xyz_in_Å": "the vacant site: 0.00 0.00 0.00; Zn 46: -1.18 0.80 -0.58; Zn 38: 0.11 -1.50 0.59; Zn 68: 1.00 -0.29 -1.56; Ga 24: 0.49 0.95 1.59; O 116: -0.11 -0.72 2.43; O 144: -0.68 0.36 -2.50; O 118: 1.38 2.24 0.47; O 72: 2.08 -2.18 0.85; O 113: -0.80 2.07 2.27; O 91: -0.94 2.76 -1.37; O 97: -0.71 -3.24 0.39; O 134: 2.68 0.49 -1.93; O 95: 1.55 -2.23 -1.96; O 127: -2.94 1.64 -0.16; O 148: 2.13 0.87 2.55; O 83: -3.31 -1.25 0.37; O 122: -1.88 -2.32 -2.23; Zn 52: 0.59 3.65 -0.60; Ga 11: -0.61 2.11 -3.08; Zn 43: -2.62 2.35 1.62; Zn 69: 3.34 -0.89 1.95; Ga 0: 3.12 2.19 1.14", "nuclei": [{"nucleus": "¹⁷O of atom 91", "is": "the most changed O within 4 Å", "neighbours_(and_how_many_O_each_metal_has)": "Ga at 1.85 Å (4 O), Zn at 1.93 Å (4 O), Zn at 2.09 Å (3 O), Zn at 2.13 Å (3 O)", "from_the_defect_Å": 3.22, "in_the_perfect_film": "Ga at 1.84 Å (4 O), Zn at 1.92 Å (4 O), Zn at 2.01 Å (4 O)", "moved_from_there_Å": 0.14, "in_the_perfect_film_in_r²SCAN": {"C_Q_MHz": 2.51, "η": 0.77}, "C_Q_MHz": {"r²SCAN": 1.99, "LAK": 1.92, "HSE06": 2.05}, "η": {"r²SCAN": 0.8, "LAK": 0.81, "HSE06": 0.8}}, {"nucleus": "⁶⁷Zn of atom 46", "is": "a metal with a share of the trapped electrons", "neighbours": "O at 1.99, 2.03 and 2.13 Å; nearest metal Zn at 2.63 Å", "from_the_defect_Å": 1.54, "in_the_perfect_film": "O at 1.93, 1.95, 2.01 and 2.03 Å; nearest metal Ga at 2.74 Å", "moved_from_there_Å": 0.4, "s_electrons_gained_in_r²SCAN": 0.04, "in_the_perfect_film_in_r²SCAN": {"C_Q_MHz": 25.3, "η": 0.83}, "C_Q_MHz": {"r²SCAN": 23.3, "LAK": 24.0, "HSE06": 24.1}, "η": {"r²SCAN": 0.57, "LAK": 0.56, "HSE06": 0.59}}], "other_atoms_within_4_Å": {"columns": "the atom (and its neighbours), its distance from the defect in Å, C_Q in MHz in the perfect film in r²SCAN, the same here in r²SCAN, LAK and HSE06, and η here in r²SCAN", "rows": ["Zn 38 (3 O, was 4 O) 1.61 -22.4 -16.7 -17.1 -17.5 0.35", "Zn 68 (3 O, was 4 O) 1.88 -23.3 -22.9 -23.0 -23.6 0.79", "Ga 24 (4 O, was 5 O) 1.91 -2.2 15.2 14.6 15.9 0.54", "O 116 (Ga2Zn) 2.53 4.38 -5.16 -4.89 -5.27 0.73", "O 144 (GaZn3) 2.61 -1.83 -2.39 -2.29 2.45 0.98", "O 118 (Ga2Zn) 2.67 4.60 4.91 4.56 5.09 0.22", "O 72 (GaZn3) 3.13 -1.47 1.40 1.27 1.46 0.42", "O 113 (Ga2Zn) 3.18 6.36 6.11 5.67 6.32 0.26", "O 97 (GaZn2) 3.34 5.12 5.15 4.85 5.32 0.53", "O 134 (GaZn2) 3.34 5.24 5.41 5.00 5.62 0.29", "O 95 (Ga2Zn) 3.35 4.98 4.95 4.66 5.11 0.53", "O 127 (Zn4) 3.37 -2.33 -1.97 -2.00 -1.94 0.85", "O 148 (Ga3Zn) 3.44 -3.10 -2.99 -2.88 -3.10 0.60", "O 83 (Ga2Zn) 3.55 4.58 -4.49 -4.22 -4.66 0.97", "O 122 (GaZn2) 3.73 5.89 5.89 5.54 6.05 0.53", "Zn 52 (4 O) 3.74 31.7 31.5 32.2 32.0 0.39", "Ga 11 (4 O) 3.78 -11.5 -12.6 -12.6 -13.0 0.60", "Zn 43 (4 O) 3.87 -9.7 -12.5 -12.7 -13.0 0.58", "Zn 69 (5 O) 3.96 -19.8 -22.7 -23.1 -23.2 0.88", "Ga 0 (5 O) 3.98 22.3 18.4 18.5 19.1 0.74"]}, "run_times": ["r²SCAN ground state, with core levels and field gradients, in VASP, 2 runs (161 to 162 atoms): 529 to 546 s each on 16 vCPUs (AMD EPYC).", "LAK ground state, with core levels and field gradients, in VASP (161 atoms): 500 s on 16 vCPUs (AMD EPYC).", "HSE06 ground state, with core levels and field gradients, in VASP (161 atoms): 2,126 s on 16 vCPUs (Intel Xeon)."]}